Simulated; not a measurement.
{"formula": "AgZnGaSe3", "space_group": "Cm", "property": "shifts of the vibrations at Γ with pressure", "method": {"name": "harmonic modes at Γ, from force constants by displacements in r²SCAN+rVV10, in cells with 2% less and more volume, with the shape and atoms relaxed", "program": "The DFT code, with our own scripts for the modes and their slopes", "known_error": "In our tests on 14 insulators without moments, half of 62 measured slopes, all under 10 cm⁻¹ per GPa, were met within 0.4, and nine in ten within 1.1."}, "notes": ["A Grüneisen parameter is −d ln ν/d ln V, and a slope is that times the frequency over the bulk modulus, both at zero pressure and 0 K.", "Under 50 cm⁻¹ neither a Grüneisen parameter nor a slope counts as a value, since a small error in the forces can change them much.", "In our tests, two codes' Grüneisen parameters differed by up to 0.15 for lines above 170 cm⁻¹, and mostly by up to 0.4 for those from 90 to 150, and none under 90 was compared. For a line near 90 cm⁻¹ that pressure softens fast, they were −5.9 and −4.4.", "Polar modes are taken at their transverse frequencies.", "The cell's angles change too, so the axes' changes needn't add up to the volume's.", "The remaining notes are on the crystal's structure and ground state.", "r²SCAN+rVV10 puts Cu's and Ag's filled d levels too high, so such a compound's gap is typically 0.6 to 1.1 eV too narrow, and can close."], "structure": {"cell": {"a": 13.524, "b": 3.984, "c": 5.9, "beta": 116.03}, "sites": [["Ag", "2a", 0, 0, 0], ["Zn", "2a", 0.3318, 0, 0.345], ["Ga", "2a", 0.6635, 0, 0.6589], ["Se", "2a", 0.1752, 0, 0.9169], ["Se", "2a", 0.4972, 0, 0.2873], ["Se", "2a", 0.8212, 0, 0.5713]], "relaxed_in": "r²SCAN+rVV10", "starting_structure": "a calculated one, made by putting other elements into a structure from the Materials Project or the Crystallography Open Database and relaxing it with the learned potential PET-OMat"}, "values": {"highest_mode_slope_cm-1_per_GPa": 5.6, "highest_mode_gruneisen_parameter": 1.28, "least_gruneisen_parameter_of_modes_from_50_cm-1": -1.1, "modes": [{"frequency_cm-1": 32, "symmetry": "A″", "allowed_in": "Raman and infrared", "gruneisen_parameter": null, "slope_cm-1_per_GPa": null, "kinetic_energy_and_motion": "Ag 47%, Se 33%"}, {"frequency_cm-1": 67, "symmetry": "A′", "allowed_in": "Raman and infrared", "gruneisen_parameter": 0.5, "slope_cm-1_per_GPa": 0.6, "kinetic_energy_and_motion": "Ag 52%, Se 24%"}, {"frequency_cm-1": 69, "symmetry": "A″", "allowed_in": "Raman and infrared", "gruneisen_parameter": -1.1, "slope_cm-1_per_GPa": -1.2, "kinetic_energy_and_motion": "Se 40%, Ga 32%, Zn 26%"}, {"frequency_cm-1": 77, "symmetry": "A′", "allowed_in": "Raman and infrared", "gruneisen_parameter": 0.3, "slope_cm-1_per_GPa": 0.3, "kinetic_energy_and_motion": "Ag 40%, Se 24%, Zn 21%"}, {"frequency_cm-1": 139, "symmetry": "A′", "allowed_in": "Raman and infrared", "gruneisen_parameter": 1.5, "slope_cm-1_per_GPa": 3.4, "kinetic_energy_and_motion": "Se 36%, Zn 28%, Ag 26%"}, {"frequency_cm-1": 144, "symmetry": "A″", "allowed_in": "Raman and infrared", "gruneisen_parameter": 1.6, "slope_cm-1_per_GPa": 3.6, "kinetic_energy_and_motion": "Se 69%, Ag 29%"}, {"frequency_cm-1": 146, "symmetry": "A′", "allowed_in": "Raman and infrared", "gruneisen_parameter": 1.9, "slope_cm-1_per_GPa": 4.4, "kinetic_energy_and_motion": "Se 45%, Ag 23%, Zn 21%"}, {"frequency_cm-1": 158, "symmetry": "A′", "allowed_in": "Raman and infrared", "gruneisen_parameter": 1.8, "slope_cm-1_per_GPa": 4.5, "kinetic_energy_and_motion": "Se 86%"}, {"frequency_cm-1": 193, "symmetry": "A′", "allowed_in": "Raman and infrared", "gruneisen_parameter": 1.46, "slope_cm-1_per_GPa": 4.5, "kinetic_energy_and_motion": "Se 56%, Zn 30%; stretches Zn–Se"}, {"frequency_cm-1": 203, "symmetry": "A′", "allowed_in": "Raman and infrared", "gruneisen_parameter": 1.52, "slope_cm-1_per_GPa": 4.9, "kinetic_energy_and_motion": "Se 89%; stretches Zn–Se and Ga–Se"}, {"frequency_cm-1": 204, "symmetry": "A″", "allowed_in": "Raman and infrared", "gruneisen_parameter": 2.0, "slope_cm-1_per_GPa": 6.5, "kinetic_energy_and_motion": "Se 53%, Ga 46%; stretches Ga–Se"}, {"frequency_cm-1": 215, "symmetry": "A″", "allowed_in": "Raman and infrared", "gruneisen_parameter": 1.92, "slope_cm-1_per_GPa": 6.6, "kinetic_energy_and_motion": "Se 54%, Zn 46%; stretches Zn–Se"}, {"frequency_cm-1": 225, "symmetry": "A′", "allowed_in": "Raman and infrared", "gruneisen_parameter": 1.57, "slope_cm-1_per_GPa": 5.6, "kinetic_energy_and_motion": "Zn 48%, Se 44%; stretches Zn–Se"}, {"frequency_cm-1": 248, "symmetry": "A′", "allowed_in": "Raman and infrared", "gruneisen_parameter": 1.38, "slope_cm-1_per_GPa": 5.5, "kinetic_energy_and_motion": "Se 50%, Ga 49%; stretches Ga–Se"}, {"frequency_cm-1": 271, "symmetry": "A′", "allowed_in": "Raman and infrared", "gruneisen_parameter": 1.28, "slope_cm-1_per_GPa": 5.6, "kinetic_energy_and_motion": "Ga 53%, Se 46%; stretches Ga–Se"}], "bulk_modulus_GPa": 63, "percent_change_of_axes_for_1_percent_of_volume": {"a": 0.29, "b": 0.4, "c": 0.29}}, "ground_state": {"method": "r²SCAN+rVV10", "program": "dft", "energy_above_hull_meV_per_atom": 21, "magnetic_order": "none"}, "notes_on_the_results": {"notes": ["A separate calculation of its harmonic spectrum, by frozen waves, found no imaginary mode at its own wavevectors."]}, "run_times": {"this_property": ["r²SCAN+rVV10 relaxation in a fixed cell, 7 runs (6 atoms, 315 k-points): from 10 s (1 step) to 26 s (5 steps) on 16 vCPUs (AMD EPYC), summing to 2.1 min.", "r²SCAN+rVV10 finite-difference Γ-point phonons with their ground state, 4 runs (6 atoms): from 1.9 min (315 k-points) to 5.2 min (1,080 k-points) on 16 vCPUs (AMD EPYC), summing to 17 min.", "Together these used 5.0 vCPU-hours."]}}